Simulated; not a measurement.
{"material": "amorphous SiO₂/largely crystalline HfO₂ with an oxide layer of 50% La and 50% Nb, at 10.9×10¹⁴ cations/cm²", "family": "thinner and thicker dipole layers between amorphous silica and largely crystalline hafnia", "design": {"dopant": "La", "codopant": "Nb", "share": 50, "cations": 12}, "added_cations_1e14_per_cm2": {"La": 5.44, "Nb": 5.44}, "method": "Learned potentials made this structure. NEP89 quenched the two films, and PET-MAD relaxed them, and then, with every mass set to 25 u, melted the middle of the stack at 5000 K, held it at 3200 K for 4.5 ps, cooled it to 1400 K in 9 ps and then to 100 K, and relaxed it. r²SCAN in our DFT code at 500 eV (PAW, Γ point, dipole correction) then relaxed it for up to 12 steps, towards 0.12 eV/Å. Atoms tagged 0 stayed where the potentials put them, and those tagged 2 moved as one body. The undoped stacks' and crystalline oxides' values were calculated beforehand in our DFT code, with the same PAW files. A threshold shift is the vacuum step of a blank, which is the same stack with a layer of HfO₂, less this stack's. The blank's layer has as many cations as this one. What HSE06 adds to the blank is taken from a blank with eight. No cell was tested for whether bonds still join the silica to the hafnia.", "check_against_measurements": {"summary": "At these doses this method failed its check, on La, Al and Y. With 4 cations their shifts from the blank were 0.165 V off (root mean square), where predicting no shift gives 0.166, and with 12 they were 0.37 V off, against 0.29. From the stack with no layer, which wasn't the check's zero, they were 0.05 and 0.20 V off. At both doses the three came out in the measured order, and differences between them were 0.04 and 0.31 V off, against 0.26 and 0.47 for predicting none. The measured values were interpolated or scaled from other doses. The other elements, and the gap, thickness and energy, are unchecked.", "properties": {}}, "limits": "There is no silicon channel, gate metal or fixed charge, and the layer was put at the interface by hand. The potentials have no explicit long-range electrostatics. PET-MAD's energies favour large dipoles more than r²SCAN's do, so it probably exaggerates differences between layers. The slab's free faces can set its gap. The melt's height is fixed by an assumed volume for each oxide, which the added thickness mostly repeats.", "zero_of_the_shifts": "The blank only adds HfO₂ to HfO₂, which should shift nothing, yet its vacuum step lies 0.41 ± 0.05 V from that of the stack with no layer, for an unknown cause. So the zero of these shifts is unsure by about that much, and those from the blank were mostly more negative than the measured ones.", "cells": 128, "threshold_shift_V": {"mean": -0.447, "standard_error": 0.075}, "added_thickness_angstrom": {"mean": 4.671, "standard_error": 0.022}, "slab_gap_r2SCAN_plus_HSE06_opening_eV": {"mean": 4.367, "standard_error": 0.042}, "energy_per_cation_from_crystalline_oxide_eV": {"mean": -0.347, "standard_error": 0.023}, "single_cells_shifts_V": [-1.22, 0.1, -0.36, 2.1, -0.9, -0.73, -0.42, -1.18, -0.16, -0.29, 0.75, -1.08, -1.22, 0.49, -0.03, -0.57, 0.05, -0.25, 0.04, -1.5, -1.33, -0.43, 0.55, 0.17, -0.85, -0.73, 0.3, 1.11, -1.26, -0.54, -2.16, -0.34, -0.55, 0.3, -0.87, -0.6, -1.62, -1.13, -0.06, -1.27, 0.22, -0.29, 1.37, -1.65, -0.9, -0.41, -0.2, -1.3, 0.21, -1.32, -0.52, -0.36, -1.55, 0.15, -0.37, -0.8, 0.84, -1.09, 0.61, -1.53, -0.71, 0.53, -0.26, -2.9, -0.92, -0.09, -1.1, -0.49, 0.45, 0.66, -2.57, -0.74, -0.81, -1.46, -1.53, 0.11, 0.56, -0.86, -0.46, 0.38, -0.31, -1.02, 1.18, -0.35, -0.56, 1.11, 0.18, -0.62, -0.27, -0.68, -0.26, 1.02, -1.42, -1.45, 0.43, -1.98, -2.05, -1.61, -0.27, -0.43, -0.28, 0.14, -1.12, -1.21, -1.07, -0.35, -0.11, -0.28, -1.79, 0.23, -1.45, -0.23, -0.98, 0.06, 0.56, 0.06, 0.06, -1.41, 0.09, 0.43, 1.02, -0.25, -0.21, 0.89, -0.23, -0.83, 0.44, -1.2], "report": "Means over 128 cells, each ± its standard error. Learned potentials melted, quenched and relaxed them, and r²SCAN relaxed their middles further.\nThreshold shift from the blank: −0.45 ± 0.07 V. Single cells scatter by 0.84 V, with quartiles of −1.08, −0.36 and +0.10 V.\nThat is a dipole of −0.11 ± 0.02 D for each added cation, counted positive where the hafnia's side is positive.\nFrom the stack with no layer, the shift would be −0.04 ± 0.07 V. At this dose that zero came nearer the measurements, on the three elements that were compared.\nFormal ionic charges on the same atoms, with no electronic screening, would give +0.29 ± 0.39 V from the blank.\nIn 4 of the cells, HSE06 at fixed atoms moves the shift by −0.01 ± 0.01 V. That isn't included.\nMeasured with La alone, in other stacks: −55 mV for each 10¹⁴/cm² (Suarez-Segovia et al., IEEE Electron Device Letters), and −0.35 V from a cap of unknown dose (Sato et al., VLSI Symposium 2008).\nNo measured shift was compared for Nb.\nLa: effective coordination number 5.6, with La–O bonds of 2.44 Å. Of its oxygens, 30% also bind Si and 42% Hf. Its depths have a standard deviation of 2.4 Å.\nNb: effective coordination number 4.7, with Nb–O bonds of 1.92 Å. Of its oxygens, 19% also bind Si and 44% Hf. Its depths have a standard deviation of 2.2 Å.\nAgainst the stack with no layer, Si–O–Si bridges change by −1.6 ± 0.2 a cell, and oxygens on just one Si by +3.2 ± 0.3. Against the blank, whose HfO₂ itself opens about two bridges, they change by +0.8 ± 0.2 and −1.6 ± 0.3.\nThickness added to the stack with no layer: +4.67 ± 0.02 Å. The melt was held 4.66 Å taller, by an assumed 42.8 Å³ for each added cation with its oxygen, so this thickness mostly repeats an input.\nGap of the whole slab: 4.37 ± 0.04 eV, against 5.10 in the blank. It is r²SCAN's mean of 3.25 eV, plus the 1.12 eV that HSE06 adds in 4 of the cells.\nIn r²SCAN the highest filled state lies 94% on O, with 34% in the two unmelted outer layers. In r²SCAN the lowest empty state lies 60% on Nb, 33% on O, with 2% in the two unmelted outer layers. A state's shares are as our DFT code divides it among the atoms, and another division would give other shares.\nEnergy to take in a cation from La₂O₃ (space group 164, relaxed in r²SCAN in VASP) and Nb₂O₅ (space group 15, relaxed in r²SCAN in VASP): −0.35 ± 0.02 eV. It includes what the fast quench leaves in the glass.\nThe blank's layer has as many cations as this one. What HSE06 adds to the blank is taken from a blank with eight. No cell was tested for whether bonds still join the silica to the hafnia.\nr²SCAN's root mean square force on the melted atoms was 0.20 eV/Å before it relaxed them. The largest force left in a cell has a median of 0.11 eV/Å, and is at most 1.25.", "run_times": ["melt and quench of 2 cells with the learned potential PET-MAD, 64 runs (180 atoms): 2,250 to 5,180 s each on 4 vCPUs (AMD EPYC, Intel Xeon).", "r²SCAN relaxation in our DFT code, 128 runs (180 atoms): 137 to 967 s each on 16 vCPUs (AMD EPYC, Intel Xeon).", "HSE06 single point in our DFT code, 4 runs (180 atoms): 591 to 1,078 s each on 16 vCPUs (AMD EPYC, Intel Xeon)."]}